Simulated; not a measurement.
{"formula": "Ba9La2S12", "space_group": "C2/m", "property": "band gap", "method": {"name": "HSE06, without phonons or spin–orbit coupling, but for the values that name the coupling", "program": "dft", "known_error": "In our tests on 150 semiconductors to which it gave 1 to 4 eV, HSE06 missed the measured gap by 0.3 eV on average, and was up to about 1 eV too narrow in ionic ones."}, "notes": ["Whether the gap is direct is left open, since the calculated cell is nearly 3 copies of a smaller one, whose bands it folds together."], "structure": {"cell": {"a": 7.716, "b": 13.362, "c": 14.67, "beta": 100.1}, "sites": [["Ba", "2a", 0, 0, 0], ["Ba", "4g", 0, 0.3305, 0], ["Ba", "4i", 0.2591, 0, 0.741], ["Ba", "8j", 0.2406, 0.3395, 0.7407], ["La", "4h", 0, 0.1667, 0.5], ["S", "4i", 0.0972, 0, 0.3874], ["S", "4i", 0.3757, 0, 0.1253], ["S", "8j", 0.123, 0.1664, 0.8685], ["S", "8j", 0.1451, 0.3173, 0.3874]], "relaxed_in": "r²SCAN+rVV10", "starting_structure": "a calculated one from the Materials Project"}, "values": {"band_gap_eV": 3.16, "gap_type": null, "least_direct_gap_eV": null, "band_gap_with_spin_orbit_eV": 3.14}, "ground_state": {"method": "r²SCAN+rVV10", "program": "dft", "energy_above_hull_meV_per_atom": 51, "band_gap_eV": 2.56, "magnetic_order": "none"}, "notes_on_the_results": {"notes": ["The gap with spin–orbit coupling is HSE06's, less the 0.02 eV that the coupling takes from the gap in r²SCAN on this structure."]}, "run_times": {"this_property": ["HSE06 single point with band energies (23 atoms, 12 k-points, bands at 5 k-points): 33 s on 32 vCPUs (AMD EPYC).", "r²SCAN single point (23 atoms, 12 k-points): 14 s on 4 vCPUs (AMD EPYC).", "r²SCAN single point (23 atoms, 60 k-points): 14 s on 16 vCPUs (AMD EPYC).", "r²SCAN single point with band energies, 3 runs (23 atoms, 12 k-points): from 15 s (bands at 33 k-points) to 31 s (bands at 61 k-points) on 16 vCPUs (AMD EPYC), summing to 67 s.", "r²SCAN+SOC single point with band energies (23 atoms, 12 k-points, with a search for the band edges over many further k-points): 51 s on 16 vCPUs (AMD EPYC).", "Together these used 54 vCPU-minutes.", "Of these, the runs added for a study of the band edges with spin–orbit coupling (methods run: r²SCAN, r²SCAN+SOC) used 36 vCPU-minutes.", "A calculation may also rest on runs that weren't added for it."]}}